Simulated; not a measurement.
{"title": "Solution and diffusion of C in amorphous Ti₄₇N₃₃O₂₀", "host": "amorphous Ti₄₇N₃₃O₂₀", "guest": "C", "method": "Plane-wave PAW DFT in VASP 6.6.1, as means over periodic cells of 100 to 120 atoms that learned potentials quenched. The learned potential PET-MAD-S 1.6 mapped the guest's sites and hops. r²SCAN chose among them, and relaxed the lowest site and the highest saddle. PBEsol and RPBE are single points on those structures, scaled to their own volumes of the host, and may themselves prefer others. The searches, relaxations and vibrations used 400 eV, the k-point (¼, ¼, ¼), Gaussian smearing of 0.15 eV and, for most elements, cheaper PAW files. The final single points used 500 eV, a shifted 2×2×2 mesh and smearing of 0.1 eV, extrapolated to none, with the files C_GW_new, N_GW_new, O_GW_new, Ti_sv. Atoms were moved without spin. r²SCAN's final run was repeated from starting moments for the glass alone, and for another structure if that or a rough test of its own gained over 0.01 eV. The lower counts, and the other methods have no spin. r²SCAN favours moments, so a few μB in a cell needn't mean that the real glass is magnetic. The potential's own forces on the glass alone were subtracted from it, and we added weak springs against the glass's rearrangements, which it puts too low. Sites and tops were ranked by DFT's single points, less the potential's estimate of their further relaxation, and it also chose the steps of DFT's relaxations. The highest saddle was converged on DFT's forces, has a negative curvature along its mode, and was relaxed to both sides. The energies of the other sites and tops are r²SCAN's single points at structures that the potential relaxed, and so are too high, and can lie over the converged saddle. The chain's neighbours and jumps are all the potential's, and its sample of places is spread evenly over the potential's ranking.", "lab_check": "This sort of case hasn't been checked against measurements. For H in metallic glasses, the same calculation mostly gave barriers that were too high, by 30 to 80%, and too low a D.", "known_errors": "Six cells with H, O or F were repeated in r²SCAN in four ways: on a 3×3×3 mesh, at 600 eV with more exact PAW files, relaxed on the final settings, and in a second program (our DFT code). The activation energy of diffusion moved by at most 0.08 eV or 6%, and the solution energy by at most 0.03 eV or 14% for H, and 0.11 eV or 3% for O and F. The search can err by more. A harder map, from another seed, changed neither energy in three cells with H. In six with O or F it left the solution energy alone, and changed the activation energy by −7 to +3%, or once by −13% through a fall of the glass's own. In three with Cl it moved the solution energy by −0.9 to +0.2 eV (up to 70%), and the activation energy by −8 to +39%. Relaxing four more sites in DFT gave a lower total energy in 2 of 12 cells with O or F, by 8 and 24% of the activation energy, perhaps through falls of the glass's own. No other guest had these tests. They came before a further search, with the guest in each host atom's place, which a cell names if it had it. Between the cells of one glass, the activation energy of diffusion has a standard deviation of about 15%. The solution energy's is 0.06 eV for H in alloys and 0.2 eV in nitrides and carbides (of a typical 0.4 eV), 0.2 to 0.3 eV for N, O and F (about 10%), 0.3 to 0.4 eV for B, C and Cl (35 to 50%), and 0.2, 0.45 and 0.7 eV for He, S and Ar (about 20%). Br's is 0.7 eV, as large as its typical value. A smaller difference between two hosts may be chance.", "the_host": {"cells": "3 periodic cells with no surface, chosen from four or five for a low energy and no strong Bragg peak, though so small a cell can be partly ordered or demixed. Learned potentials quenched them from the melt (NEP89, under 1 GPa, at about 400 K/ps; PET-MAD-S 1.6 at about 700 K/ps), with springs to keep hot anions from pairing. The learned PET-MAD-S 1.6 annealed each briefly and kept whichever of 400 or more local disturbances, swaps of unlike atoms among them, lowered it, and r²SCAN relaxed it to about zero stress, in our DFT code, which also gave its density and modulus. Such a glass can still settle further, and a deposited film can be more porous, less pure or crystalline.", "atoms_in_a_cell": {"N": 40, "O": 24, "Ti": 56}, "density_g_cm3": 4.66, "rough_bulk_modulus_GPa": 180.0}, "definitions": "The guest is one added, neutral atom in a cell of fixed size. No atom is taken out, so a slow reaction with the film could end lower. Its solution energy is that of the lowest site found, over the glass and one atom's share of diamond, in the same method. The activation energy of permeation is that of the highest saddle on the lowest chain of hops found that repeats without end, in whichever direction is easiest, from the same zero, and can be negative. That of diffusion is the difference of the two. Both are for a dilute guest that has found the lowest site, with no pores, surfaces or other guests, and none of the three includes vibrations. A chain restores the glass once in each period, so any easier way that leaves it changed, as by trading places with its atoms, is missed. Sites at which the potential shows that the glass has had a fall of its own aren't used. Where DFT still finds that the glass's moves at the site or the saddle lower it without the guest, that energy counts from the lower glass. The guest's own damage can hide such a fall, and none is taken out of the total energies of the chain and the other places. Vibrations are the guest's own, harmonic, with the host held, and at the saddle the two highest count. All three can be real there, since the unstable mode also moves the host. A zero-point term is to be added to its energy. D can be off by several orders of magnitude, and by most when cold. It's the chain's mean squared jump times the quantum harmonic rate from the lowest site over the highest saddle, with no tunnelling, no other sites filled and no other saddles. Its mean over the cells is geometric. A partial volume comes from the rise in pressure and the host's rough bulk modulus, and so does the estimated change at a relaxed volume, which isn't included in any value. Neighbours are at most 15% farther than the nearest atom, or 28% once each distance is divided by the sum of the two covalent radii. atoms_near gives the x, y and z from the guest, in Å, of the atoms within 3.4 Å. Charges are Bader's.", "means_over_the_cells": {"solution_energy_eV": {"r²SCAN": -1.21, "PBEsol": -0.91, "RPBE": -0.83}, "activation_energy_of_permeation_eV": {"r²SCAN": 3.48, "PBEsol": 3.57, "RPBE": 3.27}, "activation_energy_of_diffusion_eV": {"r²SCAN": 4.69, "PBEsol": 4.47, "RPBE": 4.11}, "zero-point_terms_eV": {"r²SCAN": {"activation_energy_of_diffusion": -0.01}}, "log10_of_D_in_m²_per_s": {"25 °C": {"r²SCAN": -85.9, "PBEsol": -82.3, "RPBE": -76.1, "spread": 9.8}, "100 °C": {"r²SCAN": -70.0, "PBEsol": -67.1, "RPBE": -62.1, "spread": 7.9}, "400 °C": {"r²SCAN": -41.8, "PBEsol": -40.1, "RPBE": -37.4, "spread": 4.4}}}, "methods_agree_on_the_sign_of": {"solution_energy": true, "activation_energy_of_permeation": true}, "methods'_spread_as_a_%_of_the_activation_energy_of_diffusion": 12, "by_cell": {"cell 1": {"search": "On the potential, 220 starts, 100 shakes of the lower sites and 766 rough paths gave sites at 152 places over 1 Å apart, and 38 saddles. No saddles were found to join 41 of the paths that were refined, which count by their highest points. In its further search for the lowest site, 1689 starts had the guest in a host atom's place, and that atom in a hole beside it.", "solution_energy_eV": {"r²SCAN": -1.18, "PBEsol": -1.06, "RPBE": -0.8}, "activation_energy_of_permeation_eV": {"r²SCAN": 3.86, "PBEsol": 3.82, "RPBE": 3.67}, "activation_energy_of_diffusion_eV": {"r²SCAN": 5.04, "PBEsol": 4.88, "RPBE": 4.47}, "r²SCAN": {"lowest_site": {"neighbours_Å": "Ti 2.04, Ti 2.08, Ti 2.11, Ti 2.13, Ti 2.18, Ti 2.29", "charge_e": -1.86, "cell's_moment_μB": {"with_the_guest": 1.28, "glass_alone": 1.26}, "wavenumbers_per_cm": "568, 640, 671", "partial_volume_Å³": -7.7, "estimated_change_at_a_relaxed_volume_eV": -0.04, "host's_largest_move_Å": "O 4.26", "without_the_guest": "the glass relaxes to another state, at +0.15 eV on the searches' settings", "atoms_near": "Ti -1.26 0.00 1.60; Ti -1.43 -0.31 -1.49; Ti 1.62 0.13 1.35; Ti 0.37 -2.09 -0.14; Ti 1.47 0.46 -1.54; Ti -0.18 2.28 0.06; N 1.81 1.92 -0.03; O -1.34 1.78 -1.46; O -0.10 -0.02 -2.86; O -1.80 1.92 1.17; N 0.27 -0.25 2.92; N 1.95 -1.91 1.13; N -0.98 -2.32 1.58; O -1.45 -2.31 -1.19; N -2.93 -0.46 0.54; N 1.86 -1.72 -1.89"}, "highest_saddle": {"neighbours_Å": "N 1.89, Ti 2.02, N 2.04, Ti 2.08, Ti 2.16, Ti 2.22, Ti 2.58", "charge_e": -1.07, "cell's_moment_μB": {"with_the_guest": 2.35, "glass_alone": 1.26}, "wavenumbers_per_cm": "390i, 548, 725", "partial_volume_Å³": 8.2, "estimated_change_at_a_relaxed_volume_eV": -0.02, "host's_largest_move_Å": "N 0.85", "without_the_guest": "the glass relaxes back", "atoms_near": "N 1.86 0.21 -0.25; Ti 0.33 0.43 -1.95; N -2.04 -0.03 0.00; Ti 0.91 1.41 1.23; Ti -0.99 -1.85 -0.48; Ti -1.31 -0.46 1.73; Ti -1.60 2.02 -0.04; N 0.43 -0.29 2.60; Ti 1.95 -1.83 -0.30; N 0.59 -2.05 -1.75; N -1.07 1.66 1.96; N -1.03 -2.39 1.34; Ti -2.81 -0.20 -1.72"}, "total_energies_over_the_lowest_site's_on_the_searches'_settings_eV": {"an_even_sample_of_the_places": [["1 N, 4 Ti", 2.83], ["1 N, 4 Ti", 2.65], ["1 N, 4 Ti", 3.53], ["1 N, 6 Ti", 3.48], ["1 O, 4 Ti", 4.01], ["1 N, 4 Ti", 4.29], ["1 N, 3 Ti", 4.51], ["1 N, 6 Ti", 4.47], ["2 N, 4 Ti", 5.45], ["1 N, 1 O, 4 Ti", 6.13]], "one_period_of_the_chain": [{"from": "1 N, 6 Ti", "site_eV": 3.58, "jump_Å": 1.6, "through": "2 N, 5 Ti", "converged_saddle_eV": 5.11}, {"from": "1 N, 5 Ti", "site_eV": 4.5, "jump_Å": 1.3, "through": "1 N, 4 Ti", "top_eV": 4.63}, {"from": "1 N, 5 Ti", "site_eV": 2.59, "jump_Å": 2.1, "through": "1 N, 3 Ti", "rough_path's_top_eV": 4.96}, {"from": "1 N, 3 Ti", "site_eV": 3.29, "jump_Å": 0.3, "through": "1 N, 3 Ti", "top_eV": 3.35}, {"from": "1 N, 4 Ti", "site_eV": 3.07, "jump_Å": 0.1, "through": "1 N, 4 Ti", "top_eV": 3.03}, {"from": "1 N, 4 Ti", "site_eV": 2.7, "jump_Å": 0.6, "through": "1 N, 3 Ti", "top_eV": 3.32}, {"from": "1 N, 4 Ti", "site_eV": 3.13, "jump_Å": 0.8, "through": "1 N, 4 Ti", "top_eV": 3.05}, {"from": "1 N, 4 Ti", "site_eV": 2.9, "jump_Å": 3.0, "through": "1 N, 4 Ti", "rough_path's_top_eV": 4.74}, {"from": "1 N, 4 Ti", "site_eV": 3.53, "jump_Å": 0.1, "through": "1 N, 4 Ti", "top_eV": 3.57}, {"from": "1 N, 4 Ti", "site_eV": 3.55, "jump_Å": 1.7, "through": "1 N, 4 Ti", "rough_path's_top_eV": 3.9}, {"from": "1 N, 5 Ti", "site_eV": 2.89, "jump_Å": 1.9, "through": "1 N, 5 Ti", "top_eV": 3.7}, {"from": "5 Ti", "site_eV": 1.82, "jump_Å": 1.8, "through": "1 N, 5 Ti", "rough_path's_top_eV": 3.15}, {"from": "1 N, 5 Ti", "site_eV": 2.85, "jump_Å": 2.3, "through": "1 N, 4 Ti", "rough_path's_top_eV": 5.38}, {"from": "1 N, 6 Ti", "site_eV": 2.7, "jump_Å": 2.5, "through": "2 N, 4 Ti", "rough_path's_top_eV": 4.01}, {"from": "1 N, 4 Ti", "site_eV": 2.68, "jump_Å": 2.5, "through": "1 N, 3 Ti", "rough_path's_top_eV": 4.87}]}}}, "cell 2": {"search": "On the potential, 220 starts, 100 shakes of the lower sites and 773 rough paths gave sites at 145 places over 1 Å apart, and 48 saddles. No saddles were found to join 35 of the paths that were refined, which count by their highest points. In its further search for the lowest site, 1698 starts had the guest in a host atom's place, and that atom in a hole beside it.", "solution_energy_eV": {"r²SCAN": -1.18, "PBEsol": -0.79, "RPBE": -0.87}, "activation_energy_of_permeation_eV": {"r²SCAN": 3.32, "PBEsol": 3.45, "RPBE": 2.97}, "activation_energy_of_diffusion_eV": {"r²SCAN": 4.5, "PBEsol": 4.24, "RPBE": 3.84}, "r²SCAN": {"lowest_site": {"neighbours_Å": "Ti 2.04, Ti 2.11, Ti 2.12, Ti 2.18, Ti 2.21, Ti 2.24", "charge_e": -2.02, "cell's_moment_μB": {"with_the_guest": 0.0, "glass_alone": 0.0}, "wavenumbers_per_cm": "489, 569, 677", "partial_volume_Å³": 2.5, "estimated_change_at_a_relaxed_volume_eV": 0.0, "host's_largest_move_Å": "N 2.80", "without_the_guest": "the glass relaxes to another state, at +0.71 eV on the searches' settings", "atoms_near": "Ti -1.85 0.84 -0.17; Ti 2.04 -0.52 0.10; Ti -0.41 -2.04 -0.40; Ti -0.41 -0.76 2.01; Ti 0.76 2.06 0.28; Ti 0.08 -0.12 -2.24; N 2.16 1.15 1.48; O 1.47 -1.38 2.07; N -1.08 2.59 -0.87; N 1.56 -2.50 -0.34; N -1.91 0.37 -2.25; N 2.07 -0.23 -2.14; N -0.18 -2.06 -2.46; N -0.84 -2.66 1.61"}, "highest_saddle": {"neighbours_Å": "N 1.38, Ti 1.97, Ti 1.98, Ti 2.02", "charge_e": -0.57, "cell's_moment_μB": {"with_the_guest": 0.0, "glass_alone": 0.0}, "wavenumbers_per_cm": "186, 760, 956", "partial_volume_Å³": 17.7, "estimated_change_at_a_relaxed_volume_eV": -0.12, "host's_largest_move_Å": "N 1.40", "without_the_guest": "the glass relaxes back", "atoms_near": "N -0.14 1.22 -0.61; Ti 0.54 1.23 1.45; Ti 0.06 -0.42 -1.93; Ti -0.62 -1.48 1.23; N -0.31 -0.31 2.72; O 0.83 -2.59 0.51; O -1.08 -2.11 -1.60; O 2.17 1.79 0.53; N -2.51 -1.35 0.63; Ti -1.88 1.84 -1.37; N 1.80 0.64 -2.31; Ti 3.01 0.49 -0.71; Ti 1.07 2.52 -1.62; N -1.68 0.27 -2.74; N -0.35 2.94 1.38"}, "total_energies_over_the_lowest_site's_on_the_searches'_settings_eV": {"an_even_sample_of_the_places": [["1 N, 4 Ti", 1.82], ["1 N, 5 Ti", 2.82], ["1 N, 5 Ti", 2.91], ["1 N, 4 Ti", 3.38], ["1 O, 5 Ti", 3.91], ["1 N, 5 Ti", 3.73], ["1 O, 4 Ti", 4.67], ["1 N, 3 Ti", 4.72], ["1 O, 3 Ti", 5.1], ["2 O, 4 Ti", 6.21]], "one_period_of_the_chain": [{"from": "1 N, 6 Ti", "site_eV": 2.75, "jump_Å": 1.7, "through": "1 N, 3 Ti", "converged_saddle_eV": 4.44}, {"from": "1 N, 4 Ti", "site_eV": 4.9, "jump_Å": 0.1, "through": "1 N, 3 Ti", "converged_saddle_eV": 4.38}, {"from": "1 N, 3 Ti", "site_eV": 4.46, "jump_Å": 0.1, "through": "1 N, 3 Ti", "top_eV": 4.53}, {"from": "1 N, 4 Ti", "site_eV": 4.7, "jump_Å": 1.5, "through": "1 N, 4 Ti", "rough_path's_top_eV": 4.87}, {"from": "5 Ti", "site_eV": 2.52, "jump_Å": 2.8, "through": "3 Ti", "converged_saddle_eV": 4.25}, {"from": "5 Ti", "site_eV": 0.72, "jump_Å": 3.1, "through": "3 Ti", "top_eV": 3.42}, {"from": "5 Ti", "site_eV": 1.99, "jump_Å": 0.1, "through": "1 N, 5 Ti", "top_eV": 2.82}, {"from": "1 N, 4 Ti", "site_eV": 1.93, "jump_Å": 2.2, "through": "3 Ti", "rough_path's_top_eV": 3.47}, {"from": "1 N, 5 Ti", "site_eV": 2.56, "jump_Å": 0.0, "through": "1 N, 5 Ti", "top_eV": 2.67}, {"from": "1 N, 5 Ti", "site_eV": 2.75, "jump_Å": 0.6, "through": "1 N, 5 Ti", "top_eV": 3.4}, {"from": "4 Ti", "site_eV": 3.08, "jump_Å": 1.9, "through": "1 N, 5 Ti", "rough_path's_top_eV": 3.3}, {"from": "1 N, 5 Ti", "site_eV": 2.84, "jump_Å": 0.2, "saddle": "none on the potential"}, {"from": "1 N, 5 Ti", "site_eV": 3.03, "jump_Å": 1.4, "through": "1 N, 4 Ti", "rough_path's_top_eV": 4.4}, {"from": "2 N, 4 Ti", "site_eV": 3.98, "jump_Å": 0.4, "through": "1 N, 4 Ti", "rough_path's_top_eV": 4.23}, {"from": "1 N, 4 Ti", "site_eV": 3.84, "jump_Å": 0.2, "through": "1 N, 5 Ti", "top_eV": 3.96}, {"from": "1 N, 5 Ti", "site_eV": 3.79, "jump_Å": 1.2, "through": "1 N, 5 Ti", "top_eV": 3.84}]}}}, "cell 3": {"search": "On the potential, 220 starts, 100 shakes of the lower sites and 812 rough paths gave sites at 159 places over 1 Å apart, and 94 saddles. No saddles were found to join 48 of the paths that were refined, which count by their highest points. In its further search for the lowest site, 1693 starts had the guest in a host atom's place, and that atom in a hole beside it.", "solution_energy_eV": {"r²SCAN": -1.26, "PBEsol": -0.87, "RPBE": -0.84}, "activation_energy_of_permeation_eV": {"r²SCAN": 3.26, "PBEsol": 3.43, "RPBE": 3.17}, "activation_energy_of_diffusion_eV": {"r²SCAN": 4.52, "PBEsol": 4.3, "RPBE": 4.01}, "r²SCAN": {"lowest_site": {"neighbours_Å": "Ti 2.07, Ti 2.21, Ti 2.26, Ti 2.27, Ti 2.31, Ti 2.62", "charge_e": -1.9, "cell's_moment_μB": {"with_the_guest": 0.0, "glass_alone": 0.0}, "wavenumbers_per_cm": "365, 433, 586", "partial_volume_Å³": 2.1, "estimated_change_at_a_relaxed_volume_eV": 0.0, "host's_largest_move_Å": "O 3.27", "without_the_guest": "the glass relaxes to another state, at +0.21 eV on the searches' settings", "atoms_near": "Ti 2.02 0.44 -0.14; Ti 0.21 -0.34 -2.17; Ti -0.22 2.25 -0.12; Ti -2.23 0.19 -0.36; Ti -0.83 -2.15 0.16; Ti -1.21 1.02 2.09; O -2.13 -0.78 1.47; Ti 1.65 -1.82 1.38; O -1.82 -0.27 -2.23; O 2.05 0.00 2.13; N 0.01 -2.34 -1.83; N 2.07 0.42 -2.23; N 1.94 2.39 -0.42; N -2.11 2.09 -0.99; O 2.75 -1.43 -0.47"}, "highest_saddle": {"neighbours_Å": "N 1.83, Ti 1.95, Ti 1.96, Ti 2.11, Ti 2.13", "charge_e": -1.21, "cell's_moment_μB": {"with_the_guest": 0.0, "glass_alone": 0.0}, "wavenumbers_per_cm": "378i, 569, 793", "partial_volume_Å³": 10.9, "estimated_change_at_a_relaxed_volume_eV": -0.03, "host's_largest_move_Å": "O 1.38", "without_the_guest": "the glass relaxes to another state, at +0.79 eV on the searches' settings", "atoms_near": "N -0.44 1.00 -1.47; Ti 1.39 1.35 -0.28; Ti -1.10 -1.52 0.58; Ti 0.62 -0.89 -1.81; Ti -1.37 1.54 0.53; N 0.43 1.78 1.69; N -2.68 -0.11 0.03; Ti 0.23 -0.02 2.69; N 2.49 -0.47 -1.00; N 0.23 -2.64 -0.67; Ti -2.26 0.06 -1.86; O 0.49 -1.95 2.27; Ti 2.92 -0.59 1.02; N -1.08 -1.43 -2.86; N -1.82 -1.18 2.58"}, "total_energies_over_the_lowest_site's_on_the_searches'_settings_eV": {"an_even_sample_of_the_places": [["1 N, 5 Ti", 2.57], ["1 N, 6 Ti", 2.99], ["1 N, 4 Ti", 3.09], ["6 Ti", 3.48], ["1 N, 4 Ti", 4.13], ["1 N, 4 Ti", 4.13], ["1 N, 4 Ti", 3.92], ["1 N, 4 Ti", 4.66], ["1 O, 3 Ti", 5.04], ["1 N, 1 O, 4 Ti", 6.02]], "one_period_of_the_chain": [{"from": "1 N, 5 Ti", "site_eV": 3.83, "jump_Å": 2.0, "through": "1 N, 4 Ti", "converged_saddle_eV": 4.57}, {"from": "6 Ti", "site_eV": 2.6, "jump_Å": 1.1, "through": "1 N, 6 Ti", "top_eV": 3.64}, {"from": "1 N, 5 Ti", "site_eV": 3.18, "jump_Å": 0.2, "through": "1 N, 5 Ti", "top_eV": 3.97}, {"from": "1 N, 5 Ti", "site_eV": 3.59, "jump_Å": 1.1, "through": "1 N, 4 Ti", "top_eV": 3.92}, {"from": "1 N, 5 Ti", "site_eV": 3.35, "jump_Å": 0.6, "through": "1 N, 5 Ti", "top_eV": 3.38}, {"from": "1 N, 4 Ti", "site_eV": 3.45, "jump_Å": 0.4, "through": "1 N, 4 Ti", "top_eV": 3.63}, {"from": "1 N, 4 Ti", "site_eV": 2.54, "jump_Å": 3.0, "through": "2 N, 4 Ti", "rough_path's_top_eV": 4.77}, {"from": "1 N, 4 Ti", "site_eV": 3.98, "jump_Å": 0.2, "through": "1 N, 4 Ti", "top_eV": 4.09}, {"from": "1 N, 4 Ti", "site_eV": 4.08, "jump_Å": 1.2, "through": "1 N, 5 Ti", "top_eV": 4.57}, {"from": "6 Ti", "site_eV": 2.97, "jump_Å": 1.0, "through": "4 Ti", "rough_path's_top_eV": 4.13}, {"from": "5 Ti", "site_eV": 4.02, "jump_Å": 1.0, "through": "4 Ti", "top_eV": 4.17}, {"from": "1 N, 5 Ti", "site_eV": 4.21, "jump_Å": 0.6, "through": "1 N, 5 Ti", "top_eV": 4.36}, {"from": "1 N, 4 Ti", "site_eV": 3.21, "jump_Å": 0.0, "through": "1 N, 4 Ti", "top_eV": 3.28}, {"from": "1 N, 4 Ti", "site_eV": 3.14, "jump_Å": 0.1, "saddle": "none on the potential"}, {"from": "1 N, 4 Ti", "site_eV": 3.21, "jump_Å": 1.2, "through": "1 N, 4 Ti", "top_eV": 4.42}, {"from": "1 N, 4 Ti", "site_eV": 4.13, "jump_Å": 0.8, "through": "1 N, 3 Ti", "top_eV": 4.1}, {"from": "1 N, 4 Ti", "site_eV": 3.24, "jump_Å": 1.7, "through": "1 N, 3 Ti", "top_eV": 3.91}, {"from": "4 Ti", "site_eV": 2.16, "jump_Å": 0.6, "through": "1 N, 4 Ti", "top_eV": 2.92}, {"from": "1 N, 4 Ti", "site_eV": 2.68, "jump_Å": 2.1, "through": "1 N, 4 Ti", "rough_path's_top_eV": 3.16}, {"from": "1 N, 5 Ti", "site_eV": 2.48, "jump_Å": 1.3, "through": "1 N, 3 Ti", "top_eV": 3.85}, {"from": "2 N, 3 Ti", "site_eV": 3.61, "jump_Å": 1.2, "through": "2 N, 4 Ti", "rough_path's_top_eV": 3.79}, {"from": "2 N, 4 Ti", "site_eV": 3.56, "jump_Å": 1.5, "through": "1 N, 4 Ti", "rough_path's_top_eV": 3.81}, {"from": "5 Ti", "site_eV": 1.55, "jump_Å": 2.7, "through": "1 N, 2 Ti", "rough_path's_top_eV": 4.56}, {"from": "1 N, 6 Ti", "site_eV": 3.02, "jump_Å": 2.1, "through": "2 N, 3 Ti", "rough_path's_top_eV": 4.7}, {"from": "1 N, 4 Ti", "site_eV": 3.4, "jump_Å": 0.8, "saddle": "none on the potential"}, {"from": "1 N, 5 Ti", "site_eV": 3.13, "jump_Å": 1.2, "through": "1 N, 4 Ti", "rough_path's_top_eV": 4.66}, {"from": "1 N, 5 Ti", "site_eV": 3.16, "jump_Å": 0.1, "through": "1 N, 5 Ti", "top_eV": 4.17}]}}}}, "doubts": ["Some of these results are doubtful; see the notes after them."], "notes_on_the_results": {"doubts": ["In cell 1, at the lowest site one of the host's O atoms has moved 4.3 Å, to another place. The search can miss lower sites of that sort, and the way to this one wasn't calculated.", "In cell 2, at the lowest site one of the host's N atoms has moved 2.8 Å, to another place. The search can miss lower sites of that sort, and the way to this one wasn't calculated.", "In cell 3, at the lowest site one of the host's O atoms has moved 3.3 Å, to another place. The search can miss lower sites of that sort, and the way to this one wasn't calculated.", "In cell 3, a site of the chain moved over 1 Å from all its sites when DFT relaxed it, so the chain may not join there as it does on the potential."]}, "run_times": ["r²SCAN relaxation of the glass alone, in VASP, 3 runs (120 atoms): 713 to 807 s each on 16 vCPUs (AMD EPYC, Intel Xeon).", "a map of the guest's sites and hops on the learned potential PET-MAD-S 1.6, 3 runs (121 atoms): 5,937 to 9,433 s each on 32 vCPUs (AMD EPYC, Intel Xeon).", "r²SCAN single points, relaxations and vibrations at the guest's sites, in VASP, 9 runs (121 atoms): 460 to 3,278 s each on 32 vCPUs (AMD EPYC, Intel Xeon).", "final r²SCAN single point without spin, in VASP, 15 runs (120 to 121 atoms): 817 to 2,538 s each on 32 vCPUs (AMD EPYC, Intel Xeon).", "final r²SCAN single point with spin, in VASP, 7 runs (120 to 121 atoms): 1,710 to 4,334 s each on 32 vCPUs (AMD EPYC, Intel Xeon).", "r²SCAN single points with and without spin, in VASP, 12 runs (120 to 121 atoms): 640 to 1,092 s each on 16 vCPUs (AMD EPYC, Intel Xeon).", "final PBEsol single point without spin, in VASP, 15 runs (120 to 121 atoms): 367 to 653 s each on 32 vCPUs (AMD EPYC, Intel Xeon).", "final RPBE single point without spin, in VASP, 15 runs (120 to 121 atoms): 485 to 998 s each on 32 vCPUs (AMD EPYC, Intel Xeon).", "r²SCAN relaxation of the glass with its guest taken out, in VASP, 36 runs (120 atoms): 524 to 4,010 s each on 16 vCPUs (AMD EPYC, Intel Xeon).", "r²SCAN single points, saddles and vibrations along the guest's chains of hops, in VASP, 3 runs (121 atoms): 7,894 to 25,648 s each on 32 vCPUs (AMD EPYC, Intel Xeon).", "the guest in the host's atoms' places, on the learned potential PET-MAD-S 1.6, 3 runs (121 atoms): 3,172 to 7,284 s each on 32 vCPUs (AMD EPYC).", "r²SCAN single points of the guest's gas or crystal, in VASP (2 atoms): 66 s on 16 vCPUs (AMD EPYC).", "PBEsol single points of the guest's gas or crystal, in VASP (2 atoms): 42 s on 16 vCPUs (AMD EPYC).", "RPBE single points of the guest's gas or crystal, in VASP (2 atoms): 51 s on 16 vCPUs (AMD EPYC)."]}